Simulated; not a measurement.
{"title": "Diffusion of Hf through Au, by vacancies", "series": ["Guests in Au, on the host's site", "Hf in elemental metals, on the host's site"], "method": "Plane-wave PAW DFT in our DFT code, in a neutral periodic cell of the ideal crystal, of fixed size, at 0 K, with no zero-point energy or spin–orbit coupling. The learned potential PET-MAD-S 1.6 proposed starting structures, and gives none of the values. r²SCAN relaxed them with quicker settings: a 2×2×2 k-mesh, a smearing of 0.2 eV, coarser grids, larger cores for a host's late metals, and plane waves that fade out around 390 eV. r²SCAN's energies are single points at those structures, on a 6×6×6 mesh (interpolated from a coarser one) with that cutoff at 450 eV and a search for lower electronic and magnetic states, and are extrapolated from a smearing of 0.1 eV to none. PBEsol, RPBE and optB86b-vdW gave single points on the coarse mesh, with spin only where r²SCAN has moments and with those structures stretched to each one's own lattice, and take r²SCAN's correction for the mesh.", "search": "The potential found 3 forms and tried 26 paths between them. r²SCAN then made 4 relaxations, screened the saddles that could matter by single points, and made 2 climbing-image elastic bands, from bent starts. No saddle's vibrations were calculated. The search allows one vacancy, within 5.3 Å of the guest, and at most one host atom on a wrong site, so it leaves out clusters of vacancies. This is diffusion through the perfect lattice, while in a real film grain boundaries are often much faster.", "definitions": "The migration barrier is the highest saddle of the lowest path found on which the guest can travel without end, over the defect's lowest form. The pair has to travel as a whole, so the vacancy must also get round the guest, or leave it and come back. A binding energy is positive where the two attract. The activation energies are the highest saddle over the lone guest on its site, with and without the cost of making the vacancy, and hold at low temperature while few guests are paired. But where a vacancy costs less than the binding energy, most guests on these sites are paired in equilibrium, so the one with equilibrium vacancies counts from the pair, and equals the migration barrier. Clusters aren't allowed for. A guest that prefers another sort of site has to pay that difference too. A removed host atom joins the host. A relaxation volume is by how much the defect would swell a free crystal, and directions are on the conventional cell's three axes.", "known_errors": "Against measurements, the main method's activation energies were 7% off on average (0.23 eV, and at worst 32% too low, for Pt in Pt) for self-diffusion in 9 metals, and 6% off on average (0.22 eV, and at worst 17% too high, for Al in Zr) for 14 solutes in Ni, W, Ti and Zr. Differences between guests in one host were off by 0.28 eV, which is 74% of their mean size, and 10 of the 11 over 0.3 eV had the right sign. That misses our mark for the differences. The barrier wasn't checked apart from the other terms. In tests, a final mesh 1.6 times as dense moved 9 barriers by 0.01 eV on average (0.4% of their size, and 0.03 eV at most), and 21 vacancies' formation energies by 0.03 eV on average (1.4% of their size, and 0.13 eV at most). Cells of twice the size moved 14 barriers by 0.09 eV on average (3.0% of their size, and 0.39 eV at most), and 12 vacancies' formation energies by 0.07 eV on average (2.3% of their size, and 0.29 eV at most). VASP in our DFT code's place moved 7 barriers by 0.01 eV on average (0.3% of their size, and 0.02 eV at most), and 4 vacancies' formation energies by 0.01 eV on average (0.3% of their size, and 0.02 eV at most). The search can miss a lower path or form. Of 53 routes that a test searched again, twice as hard and with other potentials, 4 ended with a saddle or a resting form over 0.1 eV lower, and 2 with one that much higher, by up to 23% of the barrier. Binding energies are less sure in proportion. The denser mesh moved 7 of them by 0.03 eV on average (9% of their size, and 0.06 eV at most), and the larger cells moved 10 by 0.04 eV (10%, and 0.14 eV at most).", "host": {"name": "Au", "structure": "face-centred cubic", "space_group": "Fm-3m (225)", "r²SCAN lattice constants, Å": [4.125, 4.125, 4.125], "r²SCAN bulk modulus, GPa": 154, "supercell": "108 sites, at least 12.37 Å from their images"}, "values": {"migration barrier, eV": {"r²SCAN": 1.44, "PBEsol": 1.5, "RPBE": 1.38, "optB86b-vdW": 1.46}, "vacancy's formation energy, eV": {"r²SCAN": 0.43, "PBEsol": 0.66, "RPBE": 0.29, "optB86b-vdW": 0.61}, "activation energy with equilibrium vacancies, eV": {"r²SCAN": 1.8, "PBEsol": 2.13, "RPBE": 1.59, "optB86b-vdW": 2.02}, "binding energy of the lowest pair, eV": {"r²SCAN": 0.07, "PBEsol": 0.03, "RPBE": 0.07, "optB86b-vdW": 0.05}, "activation energy at a fixed concentration of vacancies, eV": {"r²SCAN": 1.37, "PBEsol": 1.47, "RPBE": 1.31, "optB86b-vdW": 1.41}, "r²SCAN binding energy of a pair 5.05 Å apart, eV": 0.01, "the path's highest hop that moves the guest": {"in which": "the guest moves 2.88 Å, an atom of Au moves 2.82 Å and an atom of Au moves 2.82 Å", "its top over the lowest pair, eV": {"r²SCAN": 1.44, "PBEsol": 1.5, "RPBE": 1.38, "optB86b-vdW": 1.46}}, "directions": "That barrier is for travel in all three dimensions.", "agreement": "r²SCAN, PBEsol, RPBE and optB86b-vdW put the migration barrier from 1.38 to 1.50 eV, a spread of 8% of r²SCAN's value."}, "rates": {"about": "Each is log₁₀ of a rate in s⁻¹, as ν exp(−E/kT) with that functional's energy. ν is 1.3 THz, the frequency in a sine-shaped well of the limiting hop's r²SCAN height, length and mass. That leaves out the entropy and the number of equivalent hops, which can add two or more decades, and an error of 0.1 eV is 0.75 decades at 400 °C.", "one pair's passages over the highest saddle": {"100 °C": {"r²SCAN": -7.3, "PBEsol": -8.2, "RPBE": -6.5, "optB86b-vdW": -7.6}, "400 °C": {"r²SCAN": 1.3, "PBEsol": 0.9, "RPBE": 1.8, "optB86b-vdW": 1.2}, "800 °C": {"r²SCAN": 5.4, "PBEsol": 5.1, "RPBE": 5.6, "optB86b-vdW": 5.3}}, "one guest atom's, with equilibrium vacancies": {"100 °C": {"r²SCAN": -12.2, "PBEsol": -16.7, "RPBE": -9.4, "optB86b-vdW": -15.2}, "400 °C": {"r²SCAN": -1.4, "PBEsol": -3.8, "RPBE": 0.2, "optB86b-vdW": -3.0}, "800 °C": {"r²SCAN": 3.7, "PBEsol": 2.1, "RPBE": 4.6, "optB86b-vdW": 2.6}}}, "the lowest form, in r²SCAN": {"form": "The guest is on a site of Au, 0.03 Å from its centre. Empty site: Au (4.1 Å from the guest).", "guest's nearest atoms' distances, Å": {"Au": [2.88, 2.88, 2.88, 2.88, 2.88, 2.88, 2.88, 2.88, 2.9, 2.9, 2.9, 2.9]}, "guest's Bader charge, e": 2.0, "guest's Bader volume, Å³": 12.2, "guest's moment, μB": 0.0, "relaxation volume, Å³": -4.0, "atoms around the guest (x y z from it, Å)": "Au 2.01 -2.06 0.00; Au -2.01 -2.06 0.00; Au 0.00 -2.06 -2.01; Au 0.00 -2.06 2.01; Au -2.04 0.01 2.04; Au -2.04 0.01 -2.04; Au 2.04 0.01 2.04; Au 2.04 0.01 -2.04; Au 0.00 2.06 -2.04; Au 2.04 2.06 0.00; Au 0.00 2.06 2.04; Au -2.04 2.06 0.00"}, "the highest saddle, in r²SCAN": {"on a hop in which": "the guest moves 2.88 Å, an atom of Au moves 2.82 Å and an atom of Au moves 2.82 Å", "guest's nearest atoms' distances, Å": {"Au": [2.71, 2.71, 2.71, 2.71, 2.96, 2.96, 2.98, 2.98]}, "guest's Bader charge, e": 2.0, "guest's Bader volume, Å³": 14.4, "guest's moment, μB": 0.0, "relaxation volume, Å³": -1.3, "atoms around the guest (x y z from it, Å)": "Au -2.29 -1.03 1.03; Au -2.28 1.04 -1.04; Au 2.29 -1.03 1.03; Au 2.28 1.04 -1.04; Au 0.00 -2.84 0.84; Au 0.00 -0.85 2.84; Au 0.00 2.85 -0.86; Au 0.00 0.86 -2.85"}, "path": {"about": "Energies here are r²SCAN's with the quicker settings, over form A, which is the lowest with the final ones. These hops can be repeated without end, and each round advances the guest by 2.06 Å along [0 0 1] on average.", "forms": {"A": {"energy, eV": 0.0, "form": "The guest is on a site of Au, 0.03 Å from its centre. Empty site: Au (4.1 Å from the guest)."}}, "hops": [{"from": "A", "to": "A", "in which": "the guest moves 2.88 Å, an atom of Au moves 2.82 Å and an atom of Au moves 2.82 Å", "top, eV": 1.55}]}, "run_times": ["r²SCAN relaxation of the perfect supercell, in our DFT code (108 atoms): 112 s on 16 vCPUs (AMD EPYC).", "r²SCAN single points at the full cutoff, on the fine mesh with a search for lower electronic states, and on the coarse mesh, in our DFT code, 7 runs (107 to 108 atoms): 39 to 45 s each on one H100.", "single points in PBEsol, RPBE, optB86b-vdW, in our DFT code, 4 runs (107 to 108 atoms): 10 to 30 s each on one H100.", "relaxations of a reference crystal or molecule in each functional, in our DFT code, 4 runs (1 to 2 atoms): 9 to 24 s each on 8 vCPUs (AMD EPYC, Intel Xeon).", "a search for forms and paths with the learned potential PET-MAD-S 1.6, which only proposes structures (107 atoms): 921 s on 8 vCPUs (AMD EPYC).", "a stretch of the search for the lowest path, which is many r²SCAN relaxations and elastic bands, in our DFT code (107 atoms): 56 s on one H100.", "a search for single sites' forms with the learned potential PET-MAD-S 1.6, which only proposes structures, 2 runs (107 to 108 atoms): 62 to 205 s each on 4 vCPUs (Intel Xeon).", "r²SCAN relaxations of one site, in our DFT code, 2 runs (107 to 108 atoms): 84 to 109 s each on 8 vCPUs (AMD EPYC, AMD EPYC 9755)."]}